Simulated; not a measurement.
{"formula": "CuAlBr4", "space_group": "P-42c", "property": "point defect", "of": {"defect": "Al vacancy"}, "method": {"name": "HSE06 supercell at one k-point, with the atoms held where r²SCAN+rVV10 left them after a search in PBEsol, and corrected for its size", "program": "VASP 6.6.1, with our DFT code for the band gap and the permittivities, and pydefect 0.10.1 for the correction"}, "notes": ["Charges from +1 to −3 were calculated, in a supercell of 48 atoms whose images lie 11.2 Å apart. There, at one mean-value k-point, away from Γ, VASP relaxed 30 defect structures with PBEsol, and then, with r²SCAN+rVV10, the best at each charge that the defect held. A relaxation stops, often at its first step in the second functional, once it is predicted to gain under 4 meV more in the first or 8 meV in the second, and that gain is counted. One that runs out of steps may have up to 50 meV left. The size correction (after Kumagai and Oba) uses a static permittivity of 4.6 to 5.6 by axis.", "VASP then ran HSE06 on six of the defect's structures and on the perfect cell, with the atoms held. Those are the states that were stable in r²SCAN or might become so, and the hybrid hasn't tested any other charge. The valence-band top is the perfect cell's highest level, moved by r²SCAN's step from its k-point to the true top, and the gap of 4.0 eV is HSE06's by our DFT code.", "The remaining notes are on the crystal's structure and ground state.", "r²SCAN+rVV10 puts Cu's and Ag's filled d levels too high, so such a compound's gap is typically 1 to 2 eV too narrow, and can close."], "caution": "Some of these results are doubtful; see the notes after them.", "structure": {"cell": {"a": 5.617, "c": 10.573}, "sites": [["Cu", "2e", 0, 0, 0], ["Al", "2b", 0.5, 0, 0.25], ["Br", "8n", 0.2479, 0.265, 0.6267]], "relaxed_in": "r²SCAN+rVV10", "starting_structure": "a measured one from the Crystallography Open Database"}, "values": {"stable_charges": null, "transition_levels": null}, "ground_state": {"method": "r²SCAN+rVV10", "program": "our DFT code", "energy_above_hull_meV_per_atom": 0, "magnetic_order": "none"}, "notes_on_the_results": {"notes": ["Its levels in HSE06 aren't settled, since not every run finished soundly.", "Counting from the valence-band top, the study from r²SCAN+rVV10's energies, in the same gap, has (+1/0) at 0.32 eV; (0/−1) at 1.35 eV; (−1/−2) at 2.43 eV; (−2/−3) at 3.28 eV. Not all of that study's levels are settled.", "These further numbers aren't settled. By HSE06's own states, at +1, 0, −1, −2 and −3, (+1/0) lies 0.16 eV above the valence-band top, (0/−1) lies 1.01 eV above the valence-band top, (−1/−2) lies 1.78 eV below the conduction-band bottom and (−2/−3) lies 1.03 eV below the conduction-band bottom."], "on_the_method": {"known_error": "This sort of defect wasn't checked systematically, but donors' levels deeper than 0.1 eV were 0.3 eV from measured ones on average, and anion vacancies' 0.5 eV."}}, "run_times": {"this_property": ["Our DFT code, r²SCAN single point, 2 runs (12 atoms): 8 s (36 k-points) and 15 s (128 k-points) on 4 vCPUs (AMD EPYC).", "Our DFT code, r²SCAN single point with band energies, 3 runs (12 atoms): from 6 s (36 k-points, bands at 6 k-points) to 17 s (36 k-points, bands at 43 k-points) on 4 vCPUs (AMD EPYC), summing to 37 s.", "Our DFT code, HSE06 single point with band energies (12 atoms, 32 k-points, bands at 1 k-point): 52 s on 16 vCPUs (AMD EPYC).", "Our DFT code, r²SCAN DFPT Γ-point phonons, permittivity and Born charges with their ground state (12 atoms, 75 k-points, further k-points of its own for the field's response): 38 s on 16 vCPUs (AMD EPYC).", "pydefect, finite-size charge corrections, 41 runs: 1 to 4 s each on 4 vCPUs, summing to 93 s.", "Its runs, timed or not, include those on the perfect crystal, and the semilocal search for the defect's structures."]}}